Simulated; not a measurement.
{"material": "amorphous As₄₁Ge₂₈Te₂₄Se₇", "nominal_atomic_percent": {"As": 41.0, "Ge": 28.0, "Se": 7.0, "Te": 24.0}, "how_its_cells_were_made": "A learned potential (a NEP) cooled 6 melts of about 100 atoms (starting temperature 1200 K) at 0.7 K/ps, under 0.3 GPa, and another, PET-MAD, annealed them. VASP, in r²SCAN+rVV10 without spin, then relaxed each glass's atoms and volume at 0 K. The melts were cooled under a load, which was chosen to bring six trial glasses near their measured densities. So fast a quench leaves more disorder than a real glass has, and the composition may really crystallise or unmix.", "cell": "Number 4 of 6. One cell's values scatter about the glass's.", "atoms_in_the_cell": {"As": 42, "Ge": 29, "Se": 7, "Te": 25}, "structure": {"method": "A learned potential's quench, last relaxed in r²SCAN+rVV10 by our DFT code.", "cubic_cell_side_angstrom": 14.297, "positions_angstrom": {"As": [[7.67, 7.1, 6.0], [3.45, 12.1, 11.43], [1.92, 11.61, 9.51], [3.14, 12.23, 7.48], [4.83, 6.38, 13.69], [13.36, 7.46, 3.86], [1.71, 6.5, 12.18], [1.1, 13.88, 13.04], [1.67, 4.95, 3.72], [14.08, 9.82, 12.04], [3.08, 1.14, 13.05], [13.3, 2.34, 10.61], [12.7, 6.9, 1.49], [13.08, 7.59, 12.15], [7.8, 10.15, 7.8], [11.64, 9.05, 1.0], [2.45, 0.31, 7.31], [0.46, 0.45, 10.83], [2.09, 8.95, 11.79], [12.04, 2.17, 12.64], [10.44, 5.93, 1.96], [0.92, 2.99, 0.95], [5.34, 12.4, 13.88], [1.71, 1.54, 2.83], [6.51, 8.02, 8.04], [6.98, 0.28, 3.3], [10.42, 1.76, 3.79], [5.18, 4.91, 5.66], [2.5, 13.74, 1.77], [4.34, 0.15, 11.16], [11.75, 13.11, 6.5], [10.0, 12.0, 3.34], [3.1, 3.62, 5.29], [4.5, 0.26, 0.58], [14.15, 12.91, 9.38], [10.85, 8.24, 13.06], [2.55, 6.69, 0.29], [5.42, 11.07, 10.26], [1.4, 7.21, 4.55], [3.97, 2.48, 3.26], [4.04, 6.31, 11.33], [9.51, 12.65, 5.65]], "Ge": [[6.84, 8.16, 3.91], [12.5, 11.44, 10.73], [0.7, 7.14, 7.04], [13.77, 4.03, 4.45], [8.88, 3.98, 10.59], [12.29, 7.45, 9.82], [7.59, 12.2, 2.91], [8.65, 0.61, 5.05], [12.65, 14.0, 1.31], [10.39, 14.19, 2.2], [5.95, 3.12, 7.23], [0.97, 9.37, 8.22], [7.62, 12.18, 0.44], [13.9, 1.22, 14.12], [8.46, 0.64, 8.66], [6.56, 5.55, 1.63], [8.57, 9.54, 10.1], [9.13, 5.31, 4.86], [13.44, 10.37, 0.06], [4.8, 0.92, 6.92], [2.58, 1.04, 9.64], [8.19, 2.23, 6.85], [10.42, 5.82, 13.74], [6.74, 12.82, 11.52], [4.85, 0.5, 4.46], [2.66, 9.11, 14.2], [4.4, 3.81, 11.19], [8.57, 10.19, 13.37], [12.28, 0.7, 5.0]], "Se": [[9.23, 11.56, 11.34], [12.16, 12.34, 13.92], [2.57, 3.4, 9.55], [13.73, 2.28, 6.07], [12.34, 4.64, 12.78], [3.5, 12.92, 3.8], [12.3, 5.78, 5.23]], "Te": [[12.83, 3.35, 2.12], [4.87, 3.91, 0.28], [13.74, 5.53, 8.83], [6.22, 10.63, 4.5], [8.18, 4.65, 13.13], [9.58, 8.85, 6.34], [1.23, 10.97, 6.05], [8.5, 1.35, 11.13], [4.9, 10.07, 0.84], [12.55, 9.75, 8.53], [3.17, 6.35, 7.78], [8.88, 8.16, 2.19], [4.25, 8.85, 7.03], [10.04, 3.97, 6.99], [8.84, 0.19, 0.13], [6.39, 13.39, 8.0], [1.15, 10.32, 1.64], [6.5, 9.09, 11.79], [12.73, 9.82, 4.4], [4.68, 7.05, 2.95], [10.92, 14.1, 8.78], [6.97, 3.85, 3.88], [6.41, 4.55, 9.4], [9.68, 7.09, 10.03], [13.71, 13.25, 3.55]]}}, "density": {"method": "The volume that VASP's r²SCAN+rVV10 gave after the learned potential's quench.", "known_error": "It was about 4% under the measured density in 32 chalcogenide glasses and films.", "g_per_cm3": 5.11}, "thermal_conductivity": {"method": "Calculated by the harmonic theory of Allen and Feldman, in r²SCAN+rVV10 without spin, by our plane-wave PAW DFT code. That relaxed the cell's atoms again at its volume, to 0.003 eV/Å, and found its force constants by perturbation theory, at 300 eV and Γ. They were interpolated to 4×4×4 wavevectors, with the long-ranged forces of the Born charges. A mode's diffusivity sums its couplings to the others by the heat flux, and we gave that sum's delta function a Gaussian's standard deviation of 0.39 meV, which is four spacings of the lower half of the modes. The modes have Bose–Einstein statistics, and the structure is frozen at every temperature. Anharmonicity, the long free paths of sound waves, any electrons' heat and a film's interfaces are left out.", "known_error": "It usually reads low, and it failed its check on changes. For about 35 chalcogenide glasses and films at room temperature, it gave a median of about 0.75 of the measured value, and 0.6 to 1.15 for eight in ten. Most bulk selenides read about 0.7, as did Ge₂Sb₂Te₅, the best-measured film, while one laboratory's films and two Te-rich glasses mostly read high. It followed the changes among bulk Ge–Ga–Se glasses, but among like tellurides it did worse than assuming none. Other temperatures are unchecked, and many such glasses soften or crystallise below 600 K.", "at_300_k_w_per_m_k": 0.161, "along_x_y_and_z_at_300_k_w_per_m_k": [0.164, 0.157, 0.162], "by_temperature_w_per_m_k": {"100 K": 0.146, "150 K": 0.155, "200 K": 0.158, "250 K": 0.16, "300 K": 0.161, "400 K": 0.162, "500 K": 0.163, "600 K": 0.163}}, "dielectric_response": {"method": "Perturbation theory in r²SCAN+rVV10 by our DFT code, on one shifted k-point, with the ions' part from the harmonic modes at Γ. One soft mode can dominate that part in a cell.", "known_error": "These weren't checked against measurements, and defect levels in a quenched cell's gap can inflate them. In 99 chalcogenide cells the electronic constant was a median 6% above that of a method in VASP, and the static one 9%. In this cell, the program warned that the k-points may be too few for this response.", "electronic_dielectric_constant": 16.2, "static_dielectric_constant": 22.3, "mean_born_charges_e": {"As": -0.07, "Ge": 1.65, "Se": -1.9, "Te": -1.25}}, "run_times": ["r²SCAN+rVV10 relaxation, perturbation theory with a field and Allen–Feldman sums in our DFT code (103 atoms): 1,108 s on 16 vCPUs (AMD EPYC)."]}